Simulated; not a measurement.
{"film": "amorphous In–Ga oxide (In:Ga = 2:1)", "defect": "one Cl in place of an O", "series": "Cl atoms in place of O in amorphous In–Ga oxide (In:Ga = 2:1), from site to site", "method": "Plane-wave PAW DFT in our DFT code, at the one k-point (¼, ¼, ¼) and at the film's own fixed lattice. r²SCAN found the structures, with the middle of a smooth cutoff at 330 eV in the searches and then at 540 eV. HSE06, DD-PBE0 and HISS are single points at those structures, at 510 eV. DD-PBE0 has 1/ε∞ = 0.259 of exact exchange, by the film's calculated ε∞, and HISS is a double range-separated hybrid. An even number of electrons was relaxed without spin, and then tested for a lower magnetic state in r²SCAN, but not in the hybrids. \"HSE06, relaxed\" is no single point, but has each structure converged again in HSE06. At each charge DFT relaxed starting structures about the site. Where a first round of those gave a form of the wanted sort, with an even number of electrons, a learned potential proposed more. The lowest form of that sort was taken, which needn't be the lowest in the cell. Where hops were searched, it then settled, step by step, into any lower minimum that it reaches with its charge kept, either over less than 0.2 eV or, if that minimum is no hop away, by a way no higher than its lowest hop. The film wasn't annealed about it. At +1 it's the ion Cl⁻ at the chosen O's site, or within 2.5 Å of it. At −1, r²SCAN searched for a form that traps two further electrons on metals, of which one lies within 4.2 Å of that site or of the ion. Where there is none, or the level (+1/−1) lies over the conduction edge, it's a shallow donor as far as this search shows, and any such trap is at most metastable. Its starts had the ion at or beside its site, so that form and level are for an ion that has had no time to diffuse away. Parting into a neutral vacancy and a distant ion is often lower, and is estimated apart, where both were calculated. That adds the vacancy's formation energy to that of the added ion that is its cell's lowest in r²SCAN, with no interaction or barrier. Charge 0 wasn't searched, since all three traps of one electron that we tested gave it to the band in a larger cell. A formation energy has the Fermi level at the same method's conduction edge, counts Cl from ½Cl₂ and O from ½O₂ at rest, and has Kumagai and Oba's correction for a charge's images. A level (q/q′) is the Fermi level at which those charges' lowest forms tie. Unless they say otherwise, levels are counted from the same method's conduction edge in the perfect cell, with its atoms at rest, so a positive one is in the band. The valence edge is that cell's highest filled level, and a level under it means that the holes would rather be in the band. Two charges' forms may lie at different places, and what is calculated from both then includes the energy of that move. The edges are from a 2×2×2 mesh through Γ. Electrons that spread over more than a quarter of the atoms are the band's, and give no value. Atoms' charges and spins, lengths and harmonic wavenumbers are r²SCAN's, the last with all but the defect's own atoms held. A free energy adds the ideal gases, those atoms' modes and an O₂'s spin states, less the chosen O's three modes for each O of the film that those atoms include or replace, and no other change in the film's vibrations or edges. To see whether the glass itself had relaxed, each of r²SCAN's forms was undone and relaxed, which can miss a gain. A form one hop away wasn't, and may include one. It's the end of a hop that was recorded, and others may end lower. In, Ga and Zn count as bonded to O, F or N within 2.65, 2.35 and 2.5 Å, and to Cl within 0.35 more. Two anions are bonded within 2.1 Å, or 2.3 with Cl. A metal's count of O leaves out an added O₂. Its bond to O is broken or made if it passes that length by 0.15 Å on both sides. Coordinates are in Å from the middle of the defect's anions, or from the O that has most of a lone hole, as are a form's distances to the chosen site and to other forms. The film's change leaves out any atom that is added or taken out, with its bonds.", "film's_making": "The film is modelled by 8 cubic, periodic and stoichiometric cells of 180 atoms, with no surface and no hydrogen of their own. A learned potential cooled each from a melt, at 10 K/ps from 1,900 to 700 K, at no pressure. r²SCAN relaxed the cells to zero pressure, though a cube keeps a shear stress of about 1 GPa, and aged them: it put a vacancy (neutral, and +2) or a proton at each O, or a hydride beside each metal atom, relaxed, undid that and relaxed again, and kept any form that was over 0.04 eV lower with no O–O or metal–metal bond. A wider search can still find lower ones. A sputtered or ALD film isn't made so, and its structure may differ.", "known_errors": "At 30 sites of ten such defects in three compositions, r²SCAN's search was repeated with up to twice the starts and other random shakes. Of their 55 forms, 51 kept their energy within 0.05 eV. The other four differed by 0.3 to 0.5 eV (20 to 35% of r²SCAN's mean gap), two each way, so a search can miss a lower form. The two that fell were among the five traps beside F or Cl, so the level (+1/−1) may well be too high, there by 0.15 eV. In cells four times as large, relaxed again in r²SCAN at the lower cutoff and with no new search, 55 formation energies moved by 0.13 eV, and 39 levels by 0.12 (root mean squares; both about 9% of that gap). Those of charged added O, of two holes and of two trapped electrons moved by up to 0.5. At the same structures, 16 r²SCAN levels differed in VASP by 0.04 eV, and 47 formation energies by 0.08 (root mean squares; 3 and 6% of that gap). At 15 sites this defect's formation energy at +1 was higher there, by 0.13 eV (9%) on average, for a reason that we haven't traced. From each method's conduction edge, 27 two-electron levels of added O, and of N, F or Cl in an O's place, lay on average 0.60 eV higher in r²SCAN than in the RPA with G₀W₀'s edge, and 0.42 higher in HSE06 (20 and 14% of G₀W₀'s gap). DD-PBE0's and HISS's differed from the RPA's by 2 and 4% of it (root mean squares).", "lab_check": "No energy or level of this defect in an amorphous film was compared with a measurement, so those and their trends with composition are unchecked. In crystals, the enthalpies of making ZnCl₂, GaCl₃ and InCl₃ from their metals' oxides and Cl₂, with O₂ given off, were compared with measured ones, at 298 K and with r²SCAN's harmonic modes. HSE06's were 0.06 eV off for each Cl (a root mean square; 25% of these small enthalpies), within our bar of 0.2 eV, r²SCAN's 28%, DD-PBE0's 24% and HISS's 9%. HSE06's changes between metals were off by 12% of the measured changes, within our bar of 50%. None has dispersion, which would lower these open crystals, so errors may cancel there. HSE06's gap of amorphous InGaZnO₄ is 21% under measured ones, and DD-PBE0's and HISS's are 8 to 9% over.", "cell": {"atoms": "In48 Ga24 O108", "side_Å": 13.2, "film's_density_g/cm³": 6.44}, "site": "cell 5, site 160 (InGa2), an O that was chosen at random, apart from its cell's others", "that_O_in_the_perfect_film": {"its_metals_(and_how_many_O_each_has)": "Ga at 1.85 Å (5 O), Ga at 1.87 Å (5 O), In at 2.30 Å (6 O)", "Bader_charge_e": -1.31, "electron's_potential_energy_over_the_mean_at_O_eV": 0.1, "atoms_within_3.5_Å_of_it_xyz": "O 0.00 0.00 0.00; Ga -1.61 0.49 0.78; Ga 0.94 -1.62 0.04; In 0.80 1.00 -1.92; O 2.26 -0.52 -1.03; O -0.01 -2.67 -1.19; O -2.35 1.68 -0.51; O -2.82 -1.01 -0.36; O -0.64 -0.18 -2.96; O -0.08 -2.72 1.40; O -1.39 2.09 1.82; O -2.08 -0.59 2.24; O 1.93 2.39 -0.63; In -1.74 -1.75 -2.01; In 3.21 0.90 0.31"}, "cell's_gap_eV": {"r²SCAN": 1.41, "HSE06": 2.38, "DD-PBE0": 3.16, "HISS": 3.32, "HSE06, relaxed": 2.33}, "calculated_static_permittivity_in_the_correction": 14.8, "charges": [{"charge": "+1", "starting_structures": "26", "it_is": "a chloride ion", "its_anions": [{"atom": "Cl", "its_metals_(and_how_many_O_each_has)": "Ga at 2.29 Å (4 O), Ga at 2.31 Å (4 O)", "Bader_charge_e": -0.63}], "from_the_chosen_site_Å": 0.81, "film's_change": {"furthest_move": "O by 0.58 Å", "move_over_0.5_Å": "1 O", "bonds_broken": "2 In–O", "bonds_made": "2 In–O"}, "atoms_within_3.5_Å_xyz": "Cl 0.00 0.00 0.00; Ga 0.79 -2.02 -0.72; Ga -2.29 0.31 0.16; O 1.97 -0.75 -1.82; O -1.98 1.85 1.22; In 2.97 0.65 -0.45; O 2.71 -0.34 1.43; O 1.72 2.13 -1.48; O -0.36 -3.04 0.61; O -2.58 -0.94 1.50; In 0.72 0.84 -2.94; O 0.66 1.66 2.71; O -2.66 1.52 -1.23; O -0.18 -2.70 -2.07; O -3.04 -1.09 -1.10; O 0.23 -1.11 3.26; Ga 1.73 0.10 3.01", "its_own_atoms'_wavenumbers_cm⁻¹": [321, 232, 121], "formation_energy_eV": {"r²SCAN": 1.23, "HSE06": 1.41, "DD-PBE0": 1.72, "HSE06, relaxed": 1.54}, "of_which_the_images'_correction_in_r²SCAN_eV": 0.09, "to_add_for_a_free_energy_eV": {"against": "1 bar of Cl₂ and 0.2 bar of O₂", "100 °C": -0.04, "250 °C": -0.06}}, {"charge": "−1", "starting_structures": "43, of which 28 shared their charge with a band, or had no bond to hold it", "it_is": "a chloride ion, with two electrons trapped near it", "its_anions": [{"atom": "Cl", "its_metals_(and_how_many_O_each_has)": "Ga at 2.28 Å (4 O), Ga at 2.60 Å (4 O), In at 2.99 Å (6 O)", "Bader_charge_e": -0.68}], "trapped_electrons": {"of_the_highest_filled_level": "In with 5 O has 21% (and gains 0.59 e), Ga with 4 O has 18% (and gains 0.51 e)", "closest_of_those_metals": "In–Ga at 2.72 Å, against 3.38 in the perfect film"}, "from_the_chosen_site_Å": 0.86, "film's_change": {"furthest_move": "O by 1.79 Å", "move_over_0.5_Å": "3 O, 2 Ga and 1 In", "bonds_broken": "3 In–O and 1 Ga–O", "bonds_made": "6 In–O and 1 Ga–O"}, "atoms_within_3.5_Å_xyz": "Cl 0.00 0.00 0.00; Ga -2.26 0.33 0.13; Ga 0.54 -2.32 -1.05; O 1.88 -0.81 -1.94; In 2.89 0.60 -0.49; O -2.05 1.87 1.21; O 2.71 -0.26 1.48; O -2.57 -0.90 1.51; O 1.72 2.10 -1.56; In 0.71 0.77 -2.98; O -0.48 -3.17 0.52; O 0.60 1.68 2.75; O -2.66 1.55 -1.27; O 0.19 -1.11 3.24; Ga 1.66 0.13 3.01; O -3.13 -1.03 -1.07", "its_own_atoms'_wavenumbers_cm⁻¹": [293, 178, 118], "trapped_electrons'_Kohn–Sham_level_from_the_conduction_edge_eV": {"r²SCAN": -0.26, "HSE06": -0.78, "DD-PBE0": -1.5, "HISS": -1.28, "HSE06, relaxed": -0.88}, "formation_energy_eV": {"r²SCAN": 3.07, "HSE06": 2.96, "DD-PBE0": 2.62, "HISS": 2.71, "HSE06, relaxed": 3.07}, "of_which_the_images'_correction_in_r²SCAN_eV": 0.05, "to_add_for_a_free_energy_eV": {"against": "1 bar of Cl₂ and 0.2 bar of O₂"}}], "between_the_charges'_forms_in_r²SCAN_Å": {"+1 and −1": 0.1}, "levels_from_the_conduction_edge_eV": {"(+1/−1)": {"r²SCAN": 0.92, "HSE06": 0.78, "DD-PBE0": 0.45, "HISS": 0.51, "HSE06, relaxed": 0.77}}, "stablest_of_these_charges_at_the_conduction_edge,_before_any_hop": {"r²SCAN": "+1", "HSE06": "+1", "DD-PBE0": "+1", "HISS": "+1", "HSE06, relaxed": "+1"}, "those_methods_agree_on_it": true, "notes": ["At charge −1, in r²SCAN, the highest filled level lies over the conduction edge or within 0.3 eV of it, so in a larger cell the band may take its electrons.", "At charge −1, the film doesn't go back once the defect is undone, but in r²SCAN stays 0.21 eV over where it began.", "In r²SCAN, HSE06, DD-PBE0, HISS and relaxed HSE06 it's a shallow donor here, unless the ion can leave its site behind, and this form at −1 is at most metastable.", "HSE06's relaxation of the perfect film moved an atom by 0.6 Å, so its formation energies may include a change of the film's own."], "note_on_the_runs": "A run of rough relaxations has up to four, with the time of all and the steps of the longest.", "run_times": ["rough r²SCAN relaxations of a search, in our DFT code, 29 runs (180 atoms): 144 to 3,306 s each on 4 vCPUs (AMD EPYC, Intel Xeon).", "relaxations with a learned potential, and not DFT (180 atoms): 7 s on one shared H100.", "r²SCAN relaxation and single point, in our DFT code, 5 runs (180 atoms): 265 to 640 s each on 8 vCPUs (AMD EPYC, Intel Xeon).", "single points in HSE06, DD-PBE0, HISS, with the search for lower states, in our DFT code, 2 runs (180 atoms): 46 to 56 s each on one H100.", "HSE06 relaxation and single point, in our DFT code, 2 runs (180 atoms): 24 to 42 s each on one H100.", "r²SCAN force constants by finite differences, in our DFT code, 3 runs (180 atoms): 171 to 484 s each on 8 vCPUs (AMD EPYC, Intel Xeon).", "the molecule Cl₂ in each method, with its modes, in our DFT code (2 atoms): 129 s on 8 vCPUs (AMD EPYC).", "the molecule O₂ in each method, in our DFT code (2 atoms): 82 s on one H200.", "rough r²SCAN relaxations of a search, in our DFT code (180 atoms): 73 s on 8 vCPUs (AMD EPYC).", "single points in HSE06, DD-PBE0, HISS, with the search for lower states, in our DFT code (180 atoms): 40 s on one H200.", "HSE06 relaxation and single point, in our DFT code (180 atoms): 22 s on one H200.", "single points in r²SCAN, HSE06, DD-PBE0, HISS, with the search for lower states, in our DFT code (180 atoms): 133 s on one H200.", "single points in HSE06, with the search for lower states, in our DFT code (180 atoms): 39 s on one H200."]}